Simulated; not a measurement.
{"formula": "Sn2PO4", "space_group": "C2", "property": "electric field gradients and quadrupole couplings", "method": {"name": "r²SCAN+rVV10", "program": "dft", "known_error": "In our tests on 74 crystals, 83 quadrupole couplings of various elements lay typically 10% from the measured ones, and within 25% four times in five, though small ones can be far off."}, "notes": ["The gradients are for atoms at rest. Vzz is the tensor's principal value of largest size. A coupling is the size of eQVzz/h, for the isotope's tabulated quadrupole moment Q (Stone, IAEA, INDC(NDS)-0833, 2021). A site's number counts its element's sites in the structure's order.", "Spin–orbit coupling is left out, which can move the gradients at and beside Sn. In our tests it moved some heavy elements' by next to nothing, and Bi's in Bi₂Se₃ by over half."], "caution": "Some of these results are doubtful; see the notes after them.", "values": {"sites": {"Sn": {"Vzz_1e21_V_per_m2": -24.2, "asymmetry": 0.92}, "P": {"Vzz_1e21_V_per_m2": 0.23, "asymmetry": 0.75}, "O1": {"Vzz_1e21_V_per_m2": 9.27, "asymmetry": 0.4, "Vzz_axis": "at 14° to its shortest bond (to P)", "isotope": "17O", "quadrupole_coupling_size_MHz": 5.74, "highest_NQR_line_MHz": 1.67}, "O2": {"Vzz_1e21_V_per_m2": 8.99, "asymmetry": 0.62, "Vzz_axis": "at 16° to its shortest bond (to P)", "isotope": "17O", "quadrupole_coupling_size_MHz": 5.56, "highest_NQR_line_MHz": 1.57}}}, "structure": {"cell": {"a": 7.443, "b": 6.474, "c": 6.028, "beta": 120.15}, "sites": [["Sn", "4c", 0.0009, 0, 0.7544], ["P", "2a", 0, 0.5476, 0], ["O", "4c", 0.071, 0.6822, 0.2413], ["O", "4c", 0.182, 0.4063, 0.0437]], "relaxed_in": "r²SCAN+rVV10", "starting_structure": "a calculated one from the Alexandria database"}, "ground_state": {"method": "r²SCAN+rVV10", "program": "dft", "energy_above_hull_meV_per_atom": 98, "magnetic_order": "none"}, "notes_on_the_results": {"notes": ["By Löwdin's projections, O1's p orbital along the axis of Vzz holds 1.53 electrons, and the two across it 1.78 each on average; O2's p orbital along the axis of Vzz holds 1.53 electrons, and the two across it 1.78 each on average. These counts move charge from anions to cations, so they compare only between sites with like neighbours, and to about 0.03 electron. In our tests such counts followed large changes of a gradient, but not always those of about 10%.", "At Sn and P, a coarser mesh of k-points may change the gradient by up to a quarter, or by 0.04 × 10²¹ V/m² where it is small.", "Where the asymmetry is near 1, Vzz's sign and axis say little."]}, "run_times": {"this_property": ["r²SCAN+rVV10 single point with electric field gradients, 2 runs (7 atoms): 20 s (1,536 k-points) and 30 s (3,042 k-points) on 16 vCPUs (AMD EPYC).", "r²SCAN+rVV10 single point (7 atoms, 704 k-points): 15 s on 16 vCPUs (Intel Xeon).", "Together these used 17 vCPU-minutes."]}}